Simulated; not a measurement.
{"formula": "EuSeO3", "space_group": "Pnma", "property": "relaxed structure and formation energy", "method": {"name": "r²SCAN", "program": "dft", "known_error": "On oxides and halides in our tests, it missed measured formation enthalpies by 0.07 eV per atom and volumes by 1% on average. Its competing phases and elements may have used any of our builds. Put on one zero, their energies agreed within 0.13 meV per atom in nine of ten, but about one magnetic run in fifty ended in another state."}, "notes": ["A learned potential took the relaxation's first steps, and DFT finished it. No distortion of lower symmetry was looked for, except any that an order of spins or orbitals brings, so the crystal may be unstable against one.", "The hull is built from a list of measured and predicted phases of these elements, in the same method. Most of those were relaxed by a learned potential and then loosely by DFT, which in a few left the potential's cell as it was.", "A label such as O1 counts that element's sites, in the structure's order.", "r²SCAN can make the volume of a compound of divalent Eu 5% too small.", "r²SCAN can choose the wrong magnetic order, or give one to a crystal that really has none."], "caution": "Some of these results are doubtful; see the notes after them.", "values": {"formation_energy_eV_per_atom": -1.992, "energy_above_hull_meV_per_atom": 39, "cohesive_energy_eV_per_atom": 4.64, "band_gap_eV": 0.19, "gap_is_direct": false, "least_direct_gap_eV": 0.21, "density_g_per_cm3": 6.23, "volume_Å3_per_atom": 14.88, "magnetic_order": "ferromagnetic", "kind_of_order_is_decided_in_this_method": true, "net_moment_μB_per_formula_unit": 7.0, "dimensions_of_bonding": 3, "is_polar": false, "nearest_neighbours_Å": {"Se–O": 1.71, "Eu–O": 2.62}, "neighbours": {"Eu": "9 O at 2.62 to 2.97 Å", "Se": "3 O at 1.71 Å [SeO₃ trigonal pyramid]", "O1": "1 Se at 1.71 Å and 3 Eu (1 at 2.64 and 2 at 2.97 Å)", "O2": "1 Se at 1.71 Å and 3 Eu (2 at 2.62 and 1 at 2.65 Å)"}, "lowest_mixture_of_other_formulas": [{"formula": "Eu2O2(SeO3)", "space_group": "Aem2", "share_of_atoms": 0.6, "formation_energy_eV_per_atom": -2.352, "structure_is_by_analogy": true}, {"formula": "Eu2(SeO3)3", "space_group": "P-1", "share_of_atoms": 0.35, "formation_energy_eV_per_atom": -1.774, "structure_is_by_analogy": true}, {"formula": "Se", "share_of_atoms": 0.05}], "energy_above_that_mixture_meV_per_atom": 39}, "structure": {"cell": {"a": 12.367, "b": 5.418, "c": 4.441}, "sites": [["Eu", "4c", 0.1492, 0.25, 0.0367], ["Se", "4c", 0.4226, 0.25, 0.0035], ["O", "4c", 0.4438, 0.25, 0.624], ["O", "8d", 0.1665, 0.5097, 0.5404]], "relaxed_in": "r²SCAN", "before_relaxation": {"source": "a calculated one from the Open Quantum Materials Database", "space_group": "Pnma", "cell": {"a": 12.017, "b": 5.338, "c": 4.313}, "sites": [["Eu", "4c", 0.1527, 0.25, 0.0304], ["Se", "4c", 0.4236, 0.25, 0.0019], ["O", "4c", 0.4481, 0.25, 0.6077], ["O", "8d", 0.1677, 0.5021, 0.5352]]}}, "notes_on_the_results": {"notes": ["Through its 9 O, Eu shares edges with 8 Eu and 3 Se, and corners with 2 Eu and 3 Se. Through its 3 O, Se shares edges with 3 Eu, and corners with 3 Eu.", "The formation energy is relative to distorted bcc Eu (antiferromagnetic in r²SCAN), trigonal Se and O₂ molecules.", "Another structure of this formula, one built by analogy with a form of CaSeO₃, in space group P2_1/c, lies 4 meV per atom below the crystal, which counts as a tie, and its volume is about 5% larger.", "The relaxed crystal is itself among the listed phases, one built by analogy with a form of SrSeO₃.", "The band gap is indirect, from a point near k = (0.32, 0, 0.31) to a point near k = (0, 0.19, 0.42). Both edges of the gap belong to the majority spin. The least direct gap within one spin lies at a point near k = (0, 0, 0.36). r²SCAN puts europium's filled 4f states too high, so the real gap may be much wider than r²SCAN's. Here k is in the reciprocal axes of the conventional cell."]}, "run_times": {"relaxation_and_ground_state": ["The learned potential PET-OMat, first guess at the structure, which DFT may not use (20 atoms): 9 s on 4 vCPUs (Intel Xeon).", "r²SCAN single point, 8 runs (20 atoms, spin-polarised): from 24 s to 32 s (both of those: 40 k-points, light settings) on 4 vCPUs (Intel Xeon), summing to 3.6 min.", "r²SCAN single point, 12 runs (spin-polarised): from 6 s (40 atoms, 18 k-points, light settings) to 26 s (20 atoms, 144 k-points) on 16 vCPUs, summing to 2.9 min.", "r²SCAN relaxation (20 atoms, 64 k-points, spin-polarised, 6 steps): 32 s on 16 vCPUs (Intel Xeon).", "r²SCAN single point with band energies, 3 runs (20 atoms, 120 k-points, spin-polarised): from 45 s (bands at 113 k-points) to 53 s (bands at 27 k-points) on 16 vCPUs (Intel Xeon), summing to 2.5 min.", "Together these used 1.8 vCPU-hours."]}}